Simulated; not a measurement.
{"formula": "Sr2YFe2AlO7", "space_group": "Ima2", "property": "piezoelectric response", "method": {"name": "r²SCAN+U (U = 2.5 eV on Fe), from the Berry phases and stresses of strained cells, the Born charges and the vibrations at Γ, at 0 K", "program": "dft", "known_error": "In our tests of r²SCAN on three crystals like wurtzite, d₃₃ was 2 to 20% from the measured one, and a soft crystal's coefficients, or those whose electrons' and atoms' parts largely cancel, can be much further off; none of those tests was on a magnet."}, "notes": ["The coefficients are the independent ones of one domain, in Voigt's notation, with x along a and y in the plane of a and b. e is for a held strain, and d for a free crystal. Both change sign in the inverted crystal.", "The remaining notes are on the crystal's structure and ground state.", "In our tests on oxides, the gap in r²SCAN with a U missed measured ones by 0.5 eV on average, and was about as often too wide as too narrow.", "r²SCAN+U can choose the wrong magnetic order, or give one to a crystal that really has none."], "caution": "Some of these results are doubtful; see the notes after them.", "structure": {"cell": {"a": 21.856, "b": 5.763, "c": 5.529}, "sites": [["Sr", "8c", 0.1558, 0.0207, 0], ["Y", "4a", 0, 0, 0.0243], ["Fe", "8c", 0.0812, 0.5049, 1.0072], ["Al", "4b", 0.25, 0.5719, 0.0086], ["O", "4b", 0.25, 0.6803, 0.3119], ["O", "8c", 0.063, 0.2017, 0.7775], ["O", "8c", 0.0724, 0.7037, 0.7208], ["O", "8c", 0.1806, 0.0693, 0.4604]], "relaxed_in": "r²SCAN+U (U = 2.5 eV on Fe)", "starting_structure": "a calculated one from the Materials Project"}, "values": {"largest_longitudinal_e_C_per_m2": null, "largest_longitudinal_d_pC_per_N": null, "largest_shear_d_pC_per_N": null, "size_of_hydrostatic_d_pC_per_N": null, "largest_longitudinal_g_mV_m_per_N": null, "largest_thickness_coupling_k2_percent": null, "largest_shear_thickness_coupling_k2_percent": null, "largest_clamped_film_e31f_C_per_m2": null, "largest_harvesting_figure_GPa": null, "e_C_per_m2": null, "d_pC_per_N": null}, "ground_state": {"method": "r²SCAN+U", "program": "dft", "energy_above_hull_meV_per_atom": 62, "magnetic_order": "antiferromagnetic"}, "notes_on_the_results": {"notes": ["No reliable coefficients were found. With the atoms free, the lowest eigenvalue of the elastic constants, which counts a shear's constant twice, is −115.0 GPa, and still −37.7 GPa with the vibrations and strains stiffened by their likely error, so in this method the structure is mechanically unstable. The lowest eigenvalue belongs to the strain ε₅, with x along a and y in the plane of a and b. What the strained cells gave in r²SCAN+U follows. Those numbers are for a cell that is held in this shape, and don't count as results. Elastic constants, with the atoms free and no field: C₁₁ = 176, C₁₂ = 56.5, C₁₃ = 60.0, C₂₂ = 176, C₂₃ = 60.4, C₃₃ = 237, C₄₄ = −9.6, C₅₅ = −57.5 and C₆₆ = 19.4 GPa. Piezoelectric stress coefficients, with x along a and y in the plane of a and b: e₁₅ = 0.93, e₂₄ = −4.20, e₃₁ = −0.55, e₃₂ = −0.16 and e₃₃ = 0.02 C/m².", "The lowest vibration at Γ, at 18 cm⁻¹, is too near zero to tell whether the crystal would distort.", "The remaining notes are on the crystal's structure and ground state.", "The lowest calculated mixture of competing phases rests on the fitted energy of Fe, with which that metal's compounds are usually off by 0.1 eV for each of its atoms, and seldom by over 0.3. Alloys and other metal-rich compounds of Fe are left out in r²SCAN+U, and one of them might lower the mixture."]}, "run_times": {"this_property": ["r²SCAN+U finite-difference Γ-point phonons with their ground state (26 atoms, 48 k-points, spin-polarised): 3.2 h on 16 vCPUs (Intel Xeon).", "r²SCAN+U single point with Berry-phase polarisation, 49 runs (26 atoms, spin-polarised): from 73 s (5×5×5 k-mesh) to 6.4 min (6×6×6 k-mesh) on 16 vCPUs, summing to 2.2 h.", "HSE06 single point (26 atoms, 15 k-points, spin-polarised): 6.9 min on 16 vCPUs (Intel Xeon).", "HSE06 DFPT permittivity and Born charges with their ground state (26 atoms, 15 k-points, spin-polarised): 45 min on 32 vCPUs (Intel Xeon).", "Together these used 113 vCPU-hours."]}}